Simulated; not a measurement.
{"formula": "Co3Ni7", "space_group": "C2/m", "property": "plasma frequency and Fermi velocity", "method": {"name": "r²SCAN", "program": "The DFT code and BoltzTraP2 26.3.1", "known_error": "In our tests on 28 metals, its plasma frequencies missed the measured ones by 13% in the median and were mostly too high, most of all in the magnets Fe and FeSn, at 1.7 and 2.6 times the measured."}, "notes": ["BoltzTraP2 interpolated the bands from 11362 irreducible k-points. The sums over the Fermi surface are at 300 K, without spin–orbit coupling. The plasma frequency is Drude's, unscreened. All electrons are taken to have one mean free path λ, which isn't calculated. Correlations that make electrons heavier are left out.", "These are the figures of the magnetic order that is given, and can change much with that order.", "The remaining notes are on the crystal's structure and ground state.", "r²SCAN puts the magnetic metals Cr, Fe and Co too low in energy beside many of their compounds, so one that has been made can seem unstable, most of all where that element is among its competing phases.", "r²SCAN can give a metal moments that are too large, or that the real one lacks, and can choose the wrong order."], "values": {"plasma_frequency_eV": 6.51, "rms_fermi_velocity_1e5_m_per_s": 4.44, "resistivity_times_mean_free_path_1e-16_ohm_m2": 7.23, "lowest_plasma_frequency_eV": 6.26, "highest_plasma_frequency_eV": 6.78, "resistivity_times_mean_free_path_along_best_axis_1e-16_ohm_m2": 6.33, "resistivity_times_mean_free_path_along_worst_axis_1e-16_ohm_m2": 8.86, "spin_polarisation_of_current_percent": 62}, "structure": {"cell": {"a": 12.503, "b": 3.484, "c": 4.932, "beta": 99.43}, "sites": [["Co", "2a", 0, 0, 0], ["Co", "4i", 0.2034, 0, 0.5995], ["Ni", "2c", 0, 0, 0.5], ["Ni", "4i", 0.1989, 0, 0.0984], ["Ni", "4i", 0.4002, 0, 0.7001], ["Ni", "4i", 0.401, 0, 0.2025]], "relaxed_in": "r²SCAN", "starting_structure": "a calculated one from the Alexandria database"}, "ground_state": {"method": "r²SCAN", "program": "dft", "energy_above_hull_meV_per_atom": 18, "magnetic_order": "ferromagnetic"}, "notes_on_the_results": {"notes": ["The plasma frequency is 6.78 eV at 24° from c, 6.49 along b and 6.26 at 10° from [101], with a root mean square of 6.51.", "The resistivity times λ is 6.33 × 10⁻¹⁶ Ω m² at 24° from c, 6.93 along b and 8.86 at 11° from [101], with a harmonic mean of 7.23.", "The mean plasma frequency is 5.86 eV for the majority spin and 2.84 eV for the minority spin, which add in squares. In these sums the two spins have 0.14 and 0.74 states per eV and atom, with root-mean-square velocities of 10.1 and 2.11 × 10⁵ m/s. With one relaxation time, the current's spin polarisation is 62%, in favour of the majority spin."]}, "run_times": {"this_property": ["r²SCAN single point with band energies, 53 runs (10 atoms, 864 k-points, spin-polarised): from 29 s (bands at 350 k-points) to 1.8 min (bands at 367 k-points) on 16 vCPUs, summing to 44 min.", "BoltzTraP2, band interpolation and Boltzmann transport, 3 runs (10 atoms): from 46 s (21 bands, 205 irreducible k-points) to 65 s (20 bands, 1,403 irreducible k-points) on 4 vCPUs (AMD EPYC), summing to 2.6 min.", "BoltzTraP2, band interpolation and Boltzmann transport, 2 runs (10 atoms, 21 bands): 2.2 min (3,946 irreducible k-points) and 7.0 min (11,362 irreducible k-points) on 32 vCPUs.", "Together these used 17 vCPU-hours."]}}